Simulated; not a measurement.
{"formula": "Sr2MgMoO6", "space_group": "I4/m", "property": "point defect", "of": {"defect": "Li on Sr's site"}, "method": {"name": "DD-RSH-CAM supercell at one k-point, with the atoms held where r²SCAN left them after a search in PBEsol, and corrected for its size", "program": "VASP 6.6.1, with our DFT code for the band gap and the permittivities, and pydefect 0.10.1 for the correction", "known_error": "Four deep acceptors' levels were 0.4 to 1.2 eV deeper than measured."}, "notes": ["Charges from +1 to −1 were calculated, in a supercell of 60 atoms whose images lie 9.6 Å apart. There, at one mean-value k-point, away from Γ, VASP relaxed eleven defect structures with PBEsol, and then, with r²SCAN, the best at each charge that the defect held. A relaxation stops, often at its first step in the second functional, once it is predicted to gain under 4 meV more in the first or 8 meV in the second, and that gain is counted. One that runs out of steps may have up to 50 meV left. The size correction (after Kumagai and Oba) uses a static permittivity of 21 to 25 by axis.", "VASP then ran DD-RSH-CAM on four of the defect's structures and on the perfect cell, with the atoms held. Those are the states that were stable in r²SCAN or might become so, and the hybrid hasn't tested any other charge. The valence-band top is the perfect cell's highest level, moved by r²SCAN's step from its k-point to the true top, and the gap of 4.6 eV is DD-RSH-CAM's by our DFT code. DD-RSH-CAM's share of exact exchange falls from 100% at short range to 23% at long range, which is the inverse of the crystal's electronic permittivity, and is half way between at 0.3 Å. Where a band edge is made of d levels whose shell isn't full, DD-RSH-CAM's gap can be far too wide: by 1 to 3 eV in the monoxides from MnO to NiO (Liu et al., 2020, J. Phys.: Condens. Matter 32, 015502). In our tests it is 0.7 eV too wide in TiO₂, whose shell is empty, and in LiCoO₂, whose cobalt has no moment, it is 6.5 eV where HSE06 gives 4.2.", "This Li has no valence electron left to give once the defect's charge is −1, so at +1 the further holes are on the host's atoms. Only the nearest neighbours are listed, so longer bonds may be left out.", "The remaining notes are on the crystal's structure and ground state.", "A measured crystal that otherwise matches it is reported with a distortion to a lower symmetry, which the calculated one lacks.", "The gap in r²SCAN is typically 20 to 30% too narrow, by our tests."], "caution": "Some of these results are doubtful; see the notes after them.", "structure": {"cell": {"a": 5.559, "c": 7.959}, "sites": [["Sr", "4d", 0, 0.5, 0.25], ["Mg", "2a", 0, 0, 0], ["Mo", "2b", 0, 0, 0.5], ["O", "4e", 0, 0, 0.259], ["O", "8h", 0.2239, 0.2946, 0]], "relaxed_in": "r²SCAN", "starting_structure": "a measured one from the Crystallography Open Database"}, "values": {"host_band_gap_eV": 4.63, "stable_charges": [1, -1], "further_charges_may_be_stable": true, "transition_levels": [{"charges": "+1/-1", "above_valence_band_eV": 1.84, "below_conduction_band_eV": 2.79}]}, "ground_state": {"method": "r²SCAN", "program": "our DFT code", "energy_above_hull_meV_per_atom": 0, "magnetic_order": "none"}, "notes_on_the_results": {"notes": ["As the Fermi level rises through the gap, the defect's charge goes from +1 to −1. (+1/−1) lies 1.84 eV above the valence-band top and 2.79 eV below the conduction-band bottom. It takes more than one electron at once, but there the charge 0 lies 0.05 eV higher, so near that a negative U isn't shown.", "Counting from the valence-band top, the study from r²SCAN's energies, in HSE06's gap of 3.5 eV, has (+1/−1) at 0.86 eV. That puts (+1/−1) 2.68 eV below HSE06's conduction-band bottom.", "At a charge of −1, it has 6 O at 2.05 to 3.17 Å, where Sr had 12 O at 2.61 to 3.00 Å (of which 6 O are now 3.07 to 3.64 Å away), and lies 0.9 Å off the site. At a charge of +1, it has 8 O at 2.08 to 2.92 Å, where Sr had 12 O at 2.61 to 3.00 Å (of which 4 O are now 3.10 to 3.60 Å away), and lies 0.8 Å off the site, and one O atom has moved 1.5 Å off its site, and two O have formed a bond of 1.50 Å.", "At a charge of 0, DD-RSH-CAM leaves a force of 1.5 eV/Å, net of any in the perfect cell, on an atom of a localised state that misses being stable by 0.05 eV, so that state might gain up to some tenths of an eV by relaxing.", "The remaining notes are on the crystal's structure and ground state.", "The crystal's relaxation began in space group P-1 with 10 atoms in the primitive cell, and ended within 0.03 Å of the higher symmetry of space group I4/m."]}, "run_times": {"this_property": ["Our DFT code, r²SCAN DFPT permittivity and Born charges with their ground state (10 atoms, 5×5×5 k-mesh, further k-points of its own for the field's response): 16 s on 16 vCPUs (AMD EPYC).", "Our DFT code, RPA@r²SCAN dielectric matrix at one q-point with its ground state (10 atoms, 4 k-points, 1,104 empty bands, 150 eV screening cutoff): 11 s on 16 vCPUs (AMD EPYC).", "Our DFT code, DD-RSH-CAM single point (10 atoms, 4×4×4 k-mesh): 43 s on 16 vCPUs (AMD EPYC).", "Our DFT code, DD-RSH-CAM's screened stand-in single point with band energies (10 atoms, 4×4×4 k-mesh, bands at 1 k-point): 52 s on 16 vCPUs (AMD EPYC).", "Our DFT code, r²SCAN single point (10 atoms, 4×4×4 k-mesh): 7 s on 4 vCPUs (AMD EPYC).", "Our DFT code, r²SCAN single point (10 atoms, 7×7×7 k-mesh): 10 s on 16 vCPUs (AMD EPYC).", "Our DFT code, HSE06 single point with band energies (10 atoms, 4×4×4 k-mesh, bands at 1 k-point): 35 s on 16 vCPUs (AMD EPYC).", "Our DFT code, r²SCAN single point with band energies (10 atoms, 210 k-points, bands at 4 k-points): 16 s on 4 vCPUs (AMD EPYC).", "Our DFT code, r²SCAN DFPT Γ-point phonons, permittivity and Born charges with their ground state (10 atoms, 5×5×5 k-mesh, further k-points of its own for the field's response): 34 s on 16 vCPUs (AMD EPYC).", "pydefect, finite-size charge corrections, 27 runs: 2 to 3 s each on 4 vCPUs (AMD EPYC), summing to 68 s.", "Its runs, timed or not, include those on the perfect crystal, and the semilocal search for the defect's structures."]}}